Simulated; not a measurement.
{"formula": "Ni4AuAl5", "space_group": "P4/mmm", "property": "electric field gradients and quadrupole couplings", "method": {"name": "r²SCAN", "program": "our DFT code", "known_error": "These runs use's own PAW data, which differ from the ground state's."}, "notes": ["The gradients are for atoms at rest. Vzz is the tensor's principal value of largest size. A coupling is the size of eQVzz/h, for the isotope's tabulated quadrupole moment Q (Stone, IAEA, INDC(NDS)-0833, 2021). A site's number counts its element's sites in the structure's order.", "Spin–orbit coupling is left out, which can move the gradients at and beside Au. In our tests it moved some heavy elements' by next to nothing, and Bi's in Bi₂Se₃ by over half."], "caution": "Some of these results are doubtful; see the notes after them.", "structure": {"cell": {"a": 2.888, "c": 15.096}, "sites": [["Ni", "2g", 0, 0, 0.2177], ["Ni", "2g", 0, 0, 0.4067], ["Au", "1a", 0, 0, 0], ["Al", "1d", 0.5, 0.5, 0.5], ["Al", "2h", 0.5, 0.5, 0.1254], ["Al", "2h", 0.5, 0.5, 0.3127]], "relaxed_in": "r²SCAN", "starting_structure": "a calculated one from the Alexandria database"}, "values": {"sites": {"Ni1": {"Vzz_1e21_V_per_m2": 0.13, "asymmetry": 0.0, "isotope": "61Ni", "quadrupole_coupling_size_MHz": 0.492, "highest_NQR_line_MHz": 0.246}, "Ni2": {"Vzz_1e21_V_per_m2": 0.05, "asymmetry": 0.0, "isotope": "61Ni", "quadrupole_coupling_size_MHz": 0.177, "highest_NQR_line_MHz": 0.088}, "Au": {"Vzz_1e21_V_per_m2": 4.0, "asymmetry": 0.0, "Vzz_axis": "along c", "isotope": "197Au", "quadrupole_coupling_size_MHz": 52.9, "highest_NQR_line_MHz": 26.4}, "Al1": {"Vzz_1e21_V_per_m2": 0.07, "asymmetry": 0.0, "isotope": "27Al", "quadrupole_coupling_size_MHz": 0.263, "highest_NQR_line_MHz": 0.079}, "Al2": {"Vzz_1e21_V_per_m2": 0.6, "asymmetry": 0.0, "isotope": "27Al", "quadrupole_coupling_size_MHz": 2.12, "highest_NQR_line_MHz": 0.635}, "Al3": {"Vzz_1e21_V_per_m2": 0.18, "asymmetry": 0.0, "isotope": "27Al", "quadrupole_coupling_size_MHz": 0.622, "highest_NQR_line_MHz": 0.186}}}, "ground_state": {"method": "r²SCAN", "program": "our DFT code", "energy_above_hull_meV_per_atom": 30, "magnetic_order": "none"}, "notes_on_the_results": {"notes": ["At Au, a coarser mesh of k-points changes the gradient by 6%.", "By Löwdin's projections in our DFT code, Au's d orbitals hold 9.61 electrons, and dxy + dx²−y² − (dxz + dyz)/2 − dz² is +0.02, with z along the axis of Vzz. These counts move charge from anions to cations, so they compare only between sites with like neighbours, and to about 0.03 electron. A positive imbalance makes Vzz more positive, but uneven p orbitals, which aren't counted, often outweigh it.", "The gradient at Au is less sure than the known error says. Those of linear gold(I) were 11 to 38% too small, and those of square-planar gold(III) up to 1.9 mm/s off, most of all where the measured one is near zero.", "The gradient at Ni1 and Ni2 is less sure than the known error says. In our repeats of gradients over 0.3 × 10²¹ V/m² that passed our other checks, our DFT code's and VASP's sizes differed by over a quarter at 17 of 48 sites of Ni, against 4% of the sites of most other elements.", "At Ni1, Ni2, Al1, Al2 and Al3, a coarser mesh of k-points may change the gradient by up to a quarter, or by 0.04 × 10²¹ V/m² where it is small."]}, "run_times": {"this_property": ["Our DFT code, r²SCAN single point with electric field gradients (10 atoms, 3,136 k-points): 48 s on 4 vCPUs (Intel Xeon).", "Our DFT code, r²SCAN single point with electric field gradients on a coarser k-mesh as a check (10 atoms, 1,452 k-points): 37 s on 4 vCPUs (Intel Xeon).", "Our DFT code, r²SCAN single point (10 atoms, 676 k-points): 19 s on 4 vCPUs (AMD EPYC).", "Together these used 6.9 vCPU-minutes."]}}